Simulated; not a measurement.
{"formula": "YPt6Cu", "space_group": "P4/mmm", "property": "relaxed structure and formation energy", "method": {"name": "r²SCAN", "program": "our DFT code", "known_error": "On alloys and other crystals with few anions or none in our tests, it missed measured formation enthalpies by 0.05 eV per atom and volumes by 1.5% on average. Its competing phases and elements may have used any of our builds. Put on one zero, their energies agreed within 0.13 meV per atom in nine of ten, but about one magnetic run in fifty ended in another state."}, "notes": ["A learned potential took the relaxation's first steps, and DFT finished it. No distortion of lower symmetry was looked for, except any that an order of spins or orbitals brings, so the crystal may be unstable against one.", "The values with spin–orbit coupling rest on a further run, with no atom moved. All the others leave it out. In our tests on six compounds, our DFT code and VASP differed by 0.01 eV per atom on average in the coupling's effect on the formation energy.", "The hull is built from a list of measured and predicted phases of these elements, in the same method. Most of those were relaxed by a learned potential and then loosely by DFT, which in a few left the potential's cell as it was.", "In our tests the cohesive energies of 22 transition metals missed by 0.4 eV per atom on average, and a compound carries its elements' errors in proportion.", "The states at the Fermi level are averaged over about 0.1 eV.", "A label such as Pt1 counts that element's sites, in the structure's order.", "The formation energy is relative to hcp Y (ferromagnetic in r²SCAN, unlike the real metal; the moments lower that metal by about 40 meV per Y atom), fcc Pt and fcc Cu.", "Our list of phases has no other structure of this formula, so none was compared."], "values": {"formation_energy_eV_per_atom": -0.566, "energy_above_hull_meV_per_atom": 35, "cohesive_energy_eV_per_atom": 5.83, "band_gap_eV": 0.0, "states_at_fermi_level_per_eV_per_atom": 0.97, "unenhanced_sommerfeld_coefficient_mJ_per_K2_per_mol_of_atoms": 2.29, "density_g_per_cm3": 17.32, "volume_Å3_per_atom": 15.85, "magnetic_order": "none", "formation_energy_with_spin_orbit_eV_per_atom": -0.534, "band_gap_with_spin_orbit_eV": 0.0, "states_at_fermi_level_with_spin_orbit_per_eV_per_atom": 0.92, "dimensions_of_bonding": 3, "is_polar": false, "nearest_neighbours_Å": {"Pt–Cu": 2.72, "Pt–Pt": 2.72, "Y–Pt": 2.82}, "neighbours": {"Y": "12 Pt (4 at 2.82 and 8 at 2.92 Å) [cuboctahedron]", "Pt1": "4 Y at 2.82 Å and 8 Pt at 2.92 Å [cuboctahedron]", "Pt2": "8 Pt at 2.72 Å and 4 Cu at 2.82 Å [cuboctahedron]", "Pt3": "8 Pt (2 at 2.72, 4 at 2.82 and 2 at 2.92 Å), 2 Cu at 2.72 Å and 2 Y at 2.92 Å [cuboctahedron]", "Cu": "12 Pt (8 at 2.72 and 4 at 2.82 Å) [cuboctahedron]"}, "shortest_distances_of_other_pairs_Å": {"Y–Cu": 3.98, "Y–Y": 3.99, "Cu–Cu": 3.99}, "lowest_mixture_of_other_formulas": [{"formula": "YPt5", "space_group": "P6/mmm", "share_of_atoms": 0.75, "formation_energy_eV_per_atom": -0.741, "structure_is_by_analogy": true}, {"formula": "PtCu", "space_group": "R-3m", "share_of_atoms": 0.25, "formation_energy_eV_per_atom": -0.184, "structure_is_from": "the Materials Project"}], "energy_above_that_mixture_meV_per_atom": 35}, "structure": {"cell": {"a": 3.993, "c": 7.952}, "sites": [["Y", "1a", 0, 0, 0], ["Pt", "1c", 0.5, 0.5, 0], ["Pt", "1d", 0.5, 0.5, 0.5], ["Pt", "4i", 0, 0.5, 0.2671], ["Cu", "1b", 0, 0, 0.5]], "relaxed_in": "r²SCAN", "before_relaxation": {"source": "a calculated one from the Alexandria database", "space_group": "P4/mmm", "cell": {"a": 4.038, "c": 7.989}, "sites": [["Y", "1a", 0, 0, 0], ["Pt", "1c", 0.5, 0.5, 0], ["Pt", "1d", 0.5, 0.5, 0.5], ["Pt", "4i", 0, 0.5, 0.2669], ["Cu", "1b", 0, 0, 0.5]]}}, "notes_on_the_results": {"notes": ["No lower state came from starting with parallel or opposed spins."]}, "run_times": {"relaxation_and_ground_state": ["The learned potential PET-MAD, first guess at the structure, which DFT may not use (8 atoms): 12 s on 4 vCPUs (AMD EPYC).", "Our DFT code, r²SCAN single point, 16 runs (8 atoms): from 8 s (294 k-points, light settings) to 20 s (294 k-points, spin-polarised, light settings) on 4 vCPUs (AMD EPYC), summing to 3.8 min.", "Our DFT code, r²SCAN single point (16 atoms, 196 k-points, spin-polarised, light settings): 14 s on 16 vCPUs (AMD EPYC).", "Our DFT code, r²SCAN relaxation (8 atoms, 294 k-points, 4 steps): 13 s on 4 vCPUs (AMD EPYC).", "Our DFT code, r²SCAN single point with band energies (8 atoms, 384 k-points, bands at 178 k-points): 20 s on 4 vCPUs (AMD EPYC).", "Our DFT code, r²SCAN single point with density of states (8 atoms, 144 k-points, 1,152-point k-mesh for the density of states): 17 s on 4 vCPUs (AMD EPYC).", "Our DFT code, r²SCAN+SOC single point with density of states (8 atoms, 144 k-points, 1,152-point k-mesh for the density of states): 17 s on 16 vCPUs (AMD EPYC).", "Together these used 28 vCPU-minutes."]}}